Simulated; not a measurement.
{"formula": "Rb2MoO4", "space_group": "C2/m", "property": "relaxed structure and formation energy", "method": {"name": "r²SCAN", "program": "dft", "known_error": "On oxides and halides in our tests, it missed measured formation enthalpies by 0.07 eV per atom and volumes by 1% on average. Its competing phases and elements may have used one too. Put on one zero, their energies agreed within 0.13 meV per atom in nine of ten, but about one magnetic run in fifty ended in another state."}, "notes": ["A learned potential took the relaxation's first steps, and DFT finished it. No distortion of lower symmetry was looked for, except any that an order of spins or orbitals brings, so the crystal may be unstable against one.", "The hull is built from a list of measured and predicted phases of these elements, in the same method. Most of those were relaxed by a learned potential and then loosely by DFT, which in a few left the potential's cell as it was.", "In our tests the cohesive energies of 22 transition metals missed by 0.4 eV per atom on average, and a compound carries its elements' errors in proportion.", "A label such as Rb1 counts that element's sites, in the structure's order.", "The formation energy is relative to bcc Rb, bcc Mo and O₂ molecules.", "In a wide-gap oxide of Ti, V, Nb, Ta, Mo or W, the gap in r²SCAN is typically 0 to 15% below the measured edge of absorption, by our tests."], "values": {"formation_energy_eV_per_atom": -2.275, "energy_above_hull_meV_per_atom": 0, "cohesive_energy_eV_per_atom": 4.92, "band_gap_eV": 4.89, "gap_is_direct": false, "least_direct_gap_eV": 5.02, "density_g_per_cm3": 3.88, "volume_Å3_per_atom": 20.25, "magnetic_order": "none", "dimensions_of_bonding": 3, "is_polar": false, "nearest_neighbours_Å": {"Mo–O": 1.77, "Rb–O": 2.83}, "neighbours": {"Rb1": "8 O at 2.87 to 3.28 Å", "Rb2": "8 O at 2.83 to 3.29 Å", "Mo": "4 O (3 at 1.77 and 1 at 1.78 Å) [MoO₄ tetrahedron]", "O1": "1 Mo at 1.78 Å and 4 Rb (1 at 2.87, 1 at 3.01 and 2 at 3.29 Å)", "O2": "1 Mo at 1.77 Å and 4 Rb (1 at 2.83, 1 at 2.92 and 2 at 3.28 Å)", "O3": "1 Mo at 1.77 Å and 4 Rb at 2.89 to 3.06 Å"}, "shortest_distances_of_other_pairs_Å": {"Rb–Rb": 3.62, "Rb–Mo": 3.65}, "lowest_mixture_of_other_formulas": [{"formula": "Rb2Mo2O7", "space_group": "P-1", "share_of_atoms": 0.524, "formation_energy_eV_per_atom": -2.245, "structure_is_by_analogy": true}, {"formula": "Rb4MoO5", "space_group": "P-1", "share_of_atoms": 0.476, "formation_energy_eV_per_atom": -1.988, "structure_is_by_analogy": true}], "energy_above_that_mixture_meV_per_atom": -152}, "measured": ["Measured at an unlisted temperature: a = 12.821 Å, b = 6.253 Å, c = 7.842 Å and β = 115.64° (Kools et al., Acta Crystallographica B 26, 1974, 1970; COD 2107023). The relaxed volume is the same. In the measured cell, the relaxed fractional coordinates put every atom within 0.14 Å of its measured place.", "Measured: density 3.877 g/cm³ (I, monoclinic, X-ray powder diffraction).", "Measured: formation enthalpy -1493.7 kJ/mol.", "Measured: volume 20.24 Å³/atom (diffraction)."], "structure": {"cell": {"a": 12.849, "b": 6.233, "c": 7.853, "beta": 115.66}, "sites": [["Rb", "4i", 0.012, 0, 0.2381], ["Rb", "4i", 0.3441, 0, 0.2547], ["Mo", "4i", 0.3258, 0, 0.7783], ["O", "4i", 0.1754, 0, 0.6282], ["O", "4i", 0.4093, 0, 0.6483], ["O", "8j", 0.1421, 0.2682, 0.078]], "relaxed_in": "r²SCAN", "before_relaxation": {"source": "a measured one from the Crystallography Open Database", "space_group": "C2/m", "cell": {"a": 12.821, "b": 6.253, "c": 7.842, "beta": 115.64}, "sites": [["Rb", "4i", 0.015, 0, 0.237], ["Rb", "4i", 0.348, 0, 0.269], ["Mo", "4i", 0.326, 0, 0.773], ["O", "4i", 0.164, 0, 0.623], ["O", "4i", 0.416, 0, 0.649], ["O", "8j", 0.141, 0.261, 0.074]]}}, "notes_on_the_results": {"notes": ["The Rb₂Mo₂O₇ in the mixture lies 6 meV per atom below a measured form, which is in space group Ama2 (COD 2015445).", "Another structure of this formula, one from the Materials Project in space group Pnma, lies 7 meV per atom above the crystal.", "The relaxed crystal is itself among the listed phases, one from the Materials Project, and the Materials Project or the COD lists a sample in its space group.", "No moments survive from a start with parallel spins.", "The band gap is indirect, from the zone-boundary point k = (1, 0, −0.5) to the zone-boundary point k = (0, 0, 0.5). The least direct gap lies at the zone-boundary point k = (0, 0, 0.5). Here k is in the reciprocal axes of the conventional cell."]}, "run_times": {"relaxation_and_ground_state": ["r²SCAN single point, 2 runs (14 atoms): 12 s (144 k-points) and 13 s (36 k-points, spin-polarised) on 4 vCPUs.", "r²SCAN relaxation (14 atoms, 36 k-points, 4 steps): 12 s on 4 vCPUs (Intel Xeon 6975P-C).", "r²SCAN single point with band energies, 3 runs (14 atoms, 36 k-points): from 10 s (bands at 15 k-points) to 22 s (bands at 79 k-points) on 4 vCPUs (Intel Xeon 6975P-C), summing to 51 s.", "Together these used 5.9 vCPU-minutes."]}}